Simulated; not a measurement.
{"material": "amorphous SiO₂/largely crystalline HfO₂ with an oxide layer of 50% Ce and 50% Y", "family": "dipole layers between amorphous silica and largely crystalline hafnia", "design": {"dopant": "Y", "codopant": "Ce", "share": 50}, "added_cations_1e14_per_cm2": {"Ce": 3.63, "Y": 3.63}, "method": "Learned potentials made this structure. NEP89 quenched the two films, and PET-MAD relaxed them, and then, with every mass set to 25 u, melted the middle of the stack at 5000 K, held it at 3200 K for 4.5 ps, cooled it to 1400 K in 9 ps and then to 100 K, and relaxed it. r²SCAN at 500 eV (PAW, Γ point, dipole correction) then relaxed it for up to 12 steps, towards 0.12 eV/Å. Atoms tagged 0 stayed where the potentials put them, and those tagged 2 moved as one body. The undoped stacks' and crystalline oxides' values were calculated beforehand in the DFT code, with the same PAW files. A threshold shift is the vacuum step of a blank, which is the same stack with a layer of HfO₂, less this stack's.", "check_against_measurements": "This method missed its check: for six elements, differences between mean shifts were 0.32 V off, where 0.25 was allowed and predicting no change gives 0.44. That supports a large change's direction, and not its size. The other quantities are unchecked. No measured shift was compared for Ce. Measured with Y alone, in other stacks: −0.14 V for 0.1 nm of its oxide, and −0.22 V for 0.7 nm (Zheng et al., IEEE Transactions on Electron Devices, 2022).", "limits": "There is no silicon channel, gate metal or fixed charge, and the layer was put at the interface by hand. The potentials have no explicit long-range electrostatics. PET-MAD's energies favour large dipoles more than r²SCAN's do, so it probably exaggerates differences between layers. The slab's free faces can set its gap. The melt's height is fixed by an assumed volume for each oxide, which the added thickness mostly repeats.", "note": "This is one small glass. Its step scatters from glass to glass by 0.6 to 1.2 V, depending on the layer, so only the mean of many is a prediction. A state's shares are as the DFT code divides it among the atoms, and another division would give other shares.", "zero_of_the_shifts": "The blank only adds HfO₂ to HfO₂, which should shift nothing, yet its vacuum step lies 0.26 ± 0.05 V from that of the stack with no layer, for an unknown cause. So the zero of these shifts is unsure by about that much, and those from the blank were mostly more negative than the measured ones.", "threshold_shift_of_all_cells_V": {"mean": -0.413, "standard_error": 0.062, "cells": 125, "mean_from_the_stack_with_no_layer": -0.145}, "r2SCAN": {"vacuum_step_hafnia_less_silica_eV": -1.484, "slab_gap_eV": 1.481, "highest_filled_state_shares": {"O": 0.94, "Si": 0.05, "Hf": 0.0, "Ce": 0.01, "Y": 0.01}, "lowest_empty_state_shares": {"O": 0.04, "Si": 0.0, "Hf": 0.0, "Ce": 0.96, "Y": 0.0}, "threshold_shift_V": -0.075, "largest_force_left_eV_per_angstrom": 0.08, "dopants": {"Ce": {"effective_coordination_number": 4.83, "oxygen_bond_angstrom": 2.224, "share_of_its_oxygens_on_Si": 0.58, "share_of_its_oxygens_on_Hf": 0.32}, "Y": {"effective_coordination_number": 5.8, "oxygen_bond_angstrom": 2.288, "share_of_its_oxygens_on_Si": 0.4, "share_of_its_oxygens_on_Hf": 0.68}}, "Si_O_Si_bridges": 39, "oxygens_on_one_Si": 18, "O_O_bonds": 0}, "structure_from_the_learned_potentials": {"cell_angstrom": [10.5, 10.5, 29.0], "elements": "O O Si O O O O Si Si O O Si O O O Si O O Si Si Si O O Si O O O Si O O Si Si O O O O O Si Si O O O Si Si O O Si O O Si O O O O O O O O O Si O Si Si O O O O Si Si O O Si O Hf O Hf O Hf Hf O O Hf Hf O O O O Hf O O O O O O O Hf O Hf O Hf O Hf O O Hf O O Hf O O O Hf O Hf O O O O O Hf O O O Hf O O O O Hf Hf O Hf Hf Hf O O O Hf O O O O O Hf O O O Ce O O O O Y Ce Y O O O Ce O Ce O O O Y Y", "tags": "0111010001010011100100100000110011000100101011101110101000011010111101111122111211212222112221121111121221112222222211111211121212211212222112221111111111111111111111", "positions_angstrom": [[2.293, 9.936, 7.026], [7.178, 10.311, 10.259], [6.88, 8.837, 11.024], [3.27, 6.095, 10.568], [10.026, 10.475, 7.232], [9.835, 4.293, 11.202], [7.614, 9.796, 5.923], [3.198, 8.731, 6.432], [0.568, 2.601, 8.499], [2.846, 9.91, 11.217], [9.346, 1.275, 5.135], [4.404, 10.175, 11.384], [1.461, 1.271, 8.507], [9.196, 4.045, 5.266], [2.889, 4.882, 16.471], [6.835, 6.0, 9.53], [2.327, 9.945, 14.091], [6.15, 9.936, 8.078], [1.002, 10.329, 7.926], [10.131, 3.612, 15.171], [3.392, 6.002, 7.308], [3.493, 7.612, 7.585], [1.053, 7.138, 18.077], [0.441, 7.893, 5.632], [5.853, 1.203, 6.117], [0.282, 7.858, 7.273], [1.754, 5.787, 7.375], [6.083, 5.442, 6.574], [7.174, 7.471, 10.125], [4.724, 0.655, 10.082], [0.398, 6.431, 8.084], [9.341, 2.633, 6.055], [8.062, 4.942, 9.557], [3.833, 3.456, 10.68], [2.081, 8.043, 5.36], [0.166, 2.857, 6.957], [4.703, 9.292, 5.95], [4.098, 4.855, 9.903], [6.062, 10.117, 6.462], [10.09, 9.16, 5.05], [2.837, 7.428, 16.156], [6.029, 2.026, 8.577], [2.7, 6.204, 12.1], [9.2, 10.286, 5.826], [0.88, 9.588, 9.421], [1.396, 3.613, 9.457], [1.261, 10.128, 10.924], [9.614, 5.577, 7.488], [8.593, 3.2, 14.796], [3.877, 6.194, 16.464], [9.565, 2.595, 9.259], [6.267, 6.156, 8.017], [3.235, 5.008, 13.004], [4.55, 5.86, 6.107], [5.243, 8.807, 11.203], [10.116, 6.56, 5.12], [7.469, 5.895, 5.8], [5.995, 3.833, 6.578], [8.076, 2.392, 7.035], [6.102, 0.511, 9.253], [7.619, 8.927, 12.41], [9.087, 5.544, 5.911], [8.71, 3.584, 10.222], [3.85, 4.76, 8.278], [9.24, 6.707, 12.154], [0.671, 7.827, 14.303], [5.652, 5.181, 10.314], [10.216, 5.924, 11.199], [6.465, 2.39, 7.06], [0.682, 3.08, 14.057], [0.149, 6.48, 9.681], [1.669, 8.692, 13.339], [6.414, 4.905, 20.147], [8.1, 0.618, 19.737], [4.665, 0.498, 21.94], [8.157, 1.76, 23.519], [6.352, 1.823, 19.751], [1.193, 5.883, 19.78], [2.789, 3.152, 17.864], [6.403, 2.911, 23.948], [1.1, 4.504, 18.327], [4.818, 0.353, 19.708], [9.904, 4.345, 22.417], [6.55, 9.827, 20.338], [4.665, 5.748, 21.934], [9.91, 0.469, 23.893], [1.154, 0.503, 21.936], [4.659, 7.007, 23.516], [5.773, 3.602, 13.646], [6.274, 3.39, 16.482], [9.913, 8.16, 23.946], [8.161, 8.476, 22.133], [4.662, 8.474, 22.128], [2.914, 9.998, 20.218], [7.395, 9.772, 15.53], [4.658, 1.76, 23.519], [10.264, 5.212, 15.422], [4.425, 5.634, 19.756], [3.866, 1.678, 18.65], [9.994, 3.19, 18.619], [9.799, 1.758, 20.068], [1.155, 1.76, 23.518], [4.599, 6.7, 17.867], [1.154, 3.227, 22.126], [1.157, 7.011, 23.513], [2.852, 4.508, 20.304], [2.894, 2.255, 13.174], [9.873, 8.471, 18.497], [6.414, 0.469, 23.891], [4.657, 3.222, 22.124], [2.907, 5.718, 23.878], [9.91, 9.597, 22.42], [8.153, 5.753, 21.936], [2.906, 4.341, 22.414], [8.155, 3.226, 22.128], [1.149, 5.751, 21.933], [7.831, 7.43, 18.62], [1.288, 2.055, 18.681], [4.6, 4.128, 18.435], [0.763, 6.808, 16.066], [7.526, 6.864, 15.16], [2.908, 8.158, 23.944], [8.212, 2.044, 18.099], [6.552, 3.384, 18.449], [8.445, 9.984, 18.019], [6.408, 5.718, 23.892], [9.837, 9.754, 20.267], [6.408, 8.159, 23.95], [1.645, 1.25, 14.63], [6.413, 9.593, 22.422], [8.165, 0.502, 21.937], [1.022, 0.478, 19.826], [8.302, 5.892, 19.822], [6.406, 4.344, 22.418], [2.933, 7.032, 19.89], [9.905, 2.912, 23.946], [2.908, 0.468, 23.886], [8.159, 7.008, 23.52], [2.906, 2.909, 23.944], [9.701, 7.942, 16.514], [9.905, 4.542, 20.285], [1.16, 8.477, 22.122], [9.904, 5.719, 23.888], [2.911, 9.593, 22.419], [1.151, 5.723, 11.948], [2.742, 2.22, 16.033], [7.565, 2.811, 11.053], [7.065, 4.835, 15.126], [4.962, 5.76, 15.362], [5.013, 0.611, 12.554], [2.799, 7.661, 12.761], [0.908, 1.171, 11.289], [8.869, 8.097, 13.826], [5.589, 2.551, 11.847], [8.649, 1.072, 16.075], [8.265, 4.584, 18.279], [4.954, 9.548, 18.134], [1.015, 9.72, 18.271], [1.645, 3.165, 11.635], [10.376, 0.5, 15.04], [6.841, 8.527, 16.974], [10.304, 2.813, 16.586], [9.978, 7.058, 20.003], [0.643, 9.153, 12.111], [2.966, 8.527, 18.269], [3.787, 3.785, 14.639]]}, "structure_after_r2SCAN": {"cell_angstrom": [10.5, 10.5, 29.0], "elements": "O O Si O O O O Si Si O O Si O O O Si O O Si Si Si O O Si O O O Si O O Si Si O O O O O Si Si O O O Si Si O O Si O O Si O O O O O O O O O Si O Si Si O O O O Si Si O O Si O Hf O Hf O Hf Hf O O Hf Hf O O O O Hf O O O O O O O Hf O Hf O Hf O Hf O O Hf O O Hf O O O Hf O Hf O O O O O Hf O O O Hf O O O O Hf Hf O Hf Hf Hf O O O Hf O O O O O Hf O O O Ce O O O O Y Ce Y O O O Ce O Ce O O O Y Y", "tags": "0111010001010011100100100000110011000100101011101110101000011010111101111122111211212222112221121111121221112222222211111211121212211212222112221111111111111111111111", "positions_angstrom": [[2.293, 9.936, 7.026], [7.196, 10.336, 10.235], [6.939, 8.834, 10.977], [3.275, 6.023, 10.572], [10.026, 10.475, 7.232], [9.845, 4.298, 11.177], [7.614, 9.796, 5.923], [3.198, 8.731, 6.432], [0.568, 2.601, 8.499], [2.886, 9.829, 11.167], [9.346, 1.275, 5.135], [4.433, 10.118, 11.37], [1.461, 1.271, 8.507], [9.196, 4.045, 5.266], [2.772, 4.804, 16.163], [6.856, 5.989, 9.514], [2.318, 9.832, 14.031], [6.15, 9.936, 8.078], [1.002, 10.329, 7.926], [9.971, 3.409, 14.817], [3.392, 6.002, 7.308], [3.493, 7.612, 7.585], [0.966, 7.027, 17.762], [0.441, 7.893, 5.632], [5.853, 1.203, 6.117], [0.282, 7.858, 7.273], [1.754, 5.787, 7.375], [6.083, 5.442, 6.574], [7.218, 7.46, 10.089], [4.733, 0.618, 10.069], [0.398, 6.431, 8.084], [9.341, 2.633, 6.055], [8.064, 4.911, 9.509], [3.858, 3.401, 10.611], [2.081, 8.043, 5.36], [0.166, 2.857, 6.957], [4.703, 9.292, 5.95], [4.123, 4.822, 9.887], [6.062, 10.117, 6.462], [10.09, 9.16, 5.05], [2.763, 7.302, 15.849], [6.029, 2.026, 8.577], [2.71, 6.095, 12.1], [9.2, 10.286, 5.826], [0.9, 9.551, 9.389], [1.396, 3.629, 9.428], [1.295, 10.05, 10.896], [9.614, 5.577, 7.488], [8.436, 2.986, 14.47], [3.808, 6.087, 16.147], [9.583, 2.571, 9.256], [6.267, 6.156, 8.017], [3.159, 4.829, 12.962], [4.55, 5.86, 6.107], [5.304, 8.777, 11.175], [10.116, 6.56, 5.12], [7.469, 5.895, 5.8], [5.995, 3.833, 6.578], [8.076, 2.392, 7.035], [6.111, 0.508, 9.234], [7.718, 8.976, 12.328], [9.087, 5.544, 5.911], [8.743, 3.586, 10.194], [3.85, 4.76, 8.278], [9.201, 6.677, 12.131], [0.7, 7.635, 14.15], [5.675, 5.161, 10.299], [10.217, 5.929, 11.194], [6.465, 2.39, 7.06], [0.513, 2.864, 13.712], [0.148, 6.485, 9.679], [1.718, 8.552, 13.27], [6.273, 4.685, 19.736], [7.924, 0.413, 19.318], [4.502, 0.281, 21.514], [7.994, 1.542, 23.093], [6.193, 1.631, 19.306], [1.028, 5.71, 19.38], [2.604, 3.076, 17.62], [6.24, 2.694, 23.522], [0.836, 4.428, 17.831], [4.644, 0.2, 19.324], [9.74, 4.128, 21.991], [6.38, 9.619, 19.909], [4.502, 5.53, 21.508], [9.747, 0.252, 23.467], [0.991, 0.286, 21.51], [4.496, 6.79, 23.09], [5.783, 3.645, 13.343], [6.017, 3.23, 16.048], [9.75, 7.943, 23.52], [7.998, 8.258, 21.707], [4.499, 8.257, 21.702], [2.746, 9.788, 19.811], [7.309, 9.566, 15.173], [4.495, 1.542, 23.093], [10.079, 5.0, 15.076], [4.288, 5.462, 19.369], [3.632, 1.568, 18.418], [9.797, 3.001, 18.204], [9.596, 1.558, 19.644], [0.992, 1.543, 23.092], [4.528, 6.591, 17.555], [0.991, 3.01, 21.7], [0.994, 6.793, 23.087], [2.67, 4.291, 19.816], [2.861, 2.115, 13.103], [9.724, 8.292, 18.098], [6.251, 0.252, 23.465], [4.494, 3.004, 21.698], [2.744, 5.501, 23.452], [9.747, 9.38, 21.994], [7.99, 5.536, 21.51], [2.743, 4.123, 21.988], [7.992, 3.009, 21.702], [0.986, 5.534, 21.507], [7.665, 7.24, 18.223], [1.106, 1.99, 18.414], [4.466, 3.984, 18.032], [0.722, 6.497, 15.811], [7.407, 6.805, 14.996], [2.744, 7.94, 23.518], [8.043, 1.868, 17.659], [6.388, 3.199, 18.005], [8.279, 9.78, 17.612], [6.245, 5.501, 23.466], [9.688, 9.562, 19.854], [6.244, 7.942, 23.524], [1.504, 1.115, 14.425], [6.25, 9.376, 21.996], [8.002, 0.285, 21.511], [0.857, 0.319, 19.42], [8.133, 5.693, 19.393], [6.243, 4.127, 21.992], [2.79, 6.83, 19.531], [9.742, 2.694, 23.52], [2.744, 0.251, 23.46], [7.996, 6.79, 23.094], [2.743, 2.692, 23.518], [9.631, 7.668, 16.163], [9.726, 4.337, 19.856], [0.997, 8.26, 21.696], [9.741, 5.502, 23.462], [2.748, 9.376, 21.993], [1.141, 5.719, 11.944], [2.59, 2.099, 15.831], [7.624, 2.776, 11.01], [7.049, 4.783, 14.821], [4.936, 5.659, 15.1], [5.03, 0.571, 12.531], [2.901, 7.552, 12.749], [0.918, 1.069, 11.303], [8.932, 8.148, 13.793], [5.632, 2.463, 11.656], [8.498, 0.873, 15.655], [8.079, 4.412, 17.806], [4.782, 9.452, 17.7], [0.847, 9.602, 17.849], [1.651, 3.115, 11.579], [10.221, 0.194, 14.666], [6.605, 8.376, 16.645], [10.216, 2.545, 16.187], [9.806, 6.859, 19.588], [0.708, 9.006, 12.033], [2.805, 8.383, 17.931], [3.89, 3.534, 14.542]]}, "run_times": ["melt and quench of 2 cells with the learned potential PET-MAD, 64 runs (166 atoms): 2,122 to 6,489 s each on 4 vCPUs (AMD EPYC, Intel Xeon).", "r²SCAN relaxation, 128 runs (166 atoms): 437 to 18,633 s each on 16 vCPUs (AMD EPYC, Intel Xeon).", "HSE06 single point, 4 runs (166 atoms): 492 to 839 s each on 16 vCPUs (AMD EPYC)."]}